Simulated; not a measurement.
{"formula": "Sc7Al3", "space_group": "Immm", "property": "orbital make-up of the electronic states", "method": {"name": "r²SCAN, with Löwdin's projections of the states", "program": "our DFT code", "known_error": "In our tests on 61 crystals, our DFT code and VASP agreed within 0.05 eV on a centre and 1 point on a share nine times in ten, but another choice of orbitals often changes a share by 10 to 60% of itself, and typically moves a centre by 0.1 eV, or by 0.3 for an early metal's d and 0.7 for a metal's p."}, "notes": ["Our DFT code projects the states on free atoms' orbitals, made orthogonal by Löwdin's method, and our own script averages over energy, so counts and shares are approximate.", "A shell's centre is the mean energy of the middle 80% of its filled states, over all its element's atoms, and its marks are the means around their 10% and 90% points. Its count includes its share of the bonds, so a formally empty shell has one too.", "Energies are from the Fermi level, and states are counted down to −17 eV. A shell may have gaps between its marks, so its centre is a mean and needn't be a level. Weight in a distant band can pull a mark far out, and the centre too.", "Densities of states are of both spins, and are converged to about 5%, except beside narrow peaks and in dips. Those at the Fermi level are averaged over about 0.1 eV, so beside a steep edge they take in its tail.", "The rest of the states lies in shells that aren't named, such as most elements' outer s, or in no orbital, as between the atoms. Most metals' empty p shells aren't projected on, so their neighbours' counts and shares take in part of that weight.", "The d shell of Sc is wide enough to take in part of the neighbours' states, so its weight in the filled states and at the Fermi level can be too high."], "caution": "The crystal's structure or ground state is in some doubt; see the notes after the results.", "structure": {"cell": {"a": 4.748, "b": 6.2, "c": 14.668}, "sites": [["Sc", "2a", 0, 0, 0], ["Sc", "4j", 0.5, 0, 0.2994], ["Sc", "8l", 0, 0.2466, 0.3901], ["Al", "2d", 0.5, 0, 0.5], ["Al", "4i", 0, 0, 0.1985]], "relaxed_in": "r²SCAN", "starting_structure": "a calculated one from the Alexandria database"}, "values": {"filled_shells": {"Sc 3d": {"electrons_per_atom": 1.8, "centre_eV": -1.19, "lower_mark_eV": -3.4, "upper_mark_eV": -0.2}, "Al 3p": {"electrons_per_atom": 2.8, "centre_eV": -1.83, "lower_mark_eV": -3.6, "upper_mark_eV": -0.7}}, "states_at_the_fermi_level_per_eV_per_atom": 0.83, "mean_states_per_eV_per_atom_in_ranges_from_the_fermi_level": {"−1.5 to 0 eV": 0.92, "−0.3 to 0 eV": 0.79, "0 to 0.3 eV": 0.84, "0 to 1.5 eV": 1.02}, "shares_at_the_fermi_level_percent": {"Sc 3d": 84, "Al 3p": 7, "the rest": 9}, "states_at_the_fermi_level_per_eV_per_atom_of_its_element": {"Sc 3d": 1.0, "Al 3p": 0.2}}, "ground_state": {"method": "r²SCAN", "program": "our DFT code", "energy_above_hull_meV_per_atom": 16, "magnetic_order": "ferromagnetic", "kind_of_order_is_decided_in_this_method": false}, "notes_on_the_results": {"notes": ["Within 1.5 eV of the Fermi level the density of states, per eV and atom and averaged over about 0.1 eV, is highest (1.28) at +0.85 eV. Within 1.5 eV of the Fermi level it is lowest (0.71) at −0.45 eV.", "The remaining notes are on the crystal's structure and ground state.", "The magnetic order is undecided, since the lowest states are too close to rank with confidence. DFT often gives a metal weak moments that the real one lacks, so this one's may not be real."]}, "run_times": {"this_property": ["Our DFT code, r²SCAN single point with density of states (10 atoms, 8×8×8 k-mesh, 15×15×15 k-mesh for the density of states, spin-polarised): 67 s on 16 vCPUs (AMD EPYC)."]}}